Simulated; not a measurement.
{"series": "on Si(100)-(2×1), with one NH₂ and one H on each dimer, and every NH₂ on the same side of the row: HY replaces a surface NH₂ with Y, releasing NH₃", "what_changes": "the molecule HY", "about": "These values are gathered from the members' own records, and the series may have further members that aren't given here. A pair of members is compared in the methods that have both. The methods disagree on it if two put it in opposite orders, each by more than any stated margin, and it's otherwise too close to tell if one is within that margin. Signs are counted likewise. A percentage is null where the mean size is within the margin. Agreement between methods doesn't show that they're right.", "quantities": [{"quantity": "the barrier from the lowest earlier minimum on the surface to the saddle, in eV", "methods_and_checks": [{"for": ["HCOOH"], "about": "Plane-wave PAW DFT on slabs in VASP 6.6.1, with no zero-point terms. A learned potential proposed the structures, r²SCAN+rVV10 converged them, and any other method is a single point on those. This sort of step hasn't been checked against measurements. Where 17 of our saddles' energies from the gas were set against experiments, mostly for small molecules on silicon and metals, r²SCAN+rVV10 was off by 0.38 eV on average (70% of their mean size), and too low in 16. On the same structures the error was 0.30 eV (55%) in rev-vdW-DF2, 0.28 eV (51%) in RPBE. These checks, and any counts of repeated searches, are from calculations in our DFT code, another code. On our DFT code's structures for 81 cases, VASP's barriers and energies differed from that code's by a mean 0.016 eV in r²SCAN+rVV10 (1.4% of their mean size), by 0.009 eV or less in HSE06-D3(BJ) and RPBE (under 1%), and by 0.031 eV in rev-vdW-DF2 (3%). In the 38 quickest of 64 cases that were repeated whole, r²SCAN+rVV10's values differed by a median 0.013 eV (1%). But three of those searches ended with another path or site, and had values up to fourfold, or 1.5 eV, apart. RPBE has no dispersion term, so can put a state that dispersion binds, as it does a large adsorbed molecule, far too high. The methods' agreement is therefore also counted without it."}, {"for": ["H₂O", "H₂O₂", "MeOH", "N₂H₄", "aniline"], "about": "Plane-wave PAW DFT on slabs in VASP 6.6.1, with no zero-point terms. A learned potential proposed the structures, r²SCAN+rVV10 converged them, and any other method is a single point on those. This sort of step hasn't been checked against measurements. Where 17 of our saddles' energies from the gas were set against experiments, mostly for small molecules on silicon and metals, r²SCAN+rVV10 was off by 0.38 eV on average (70% of their mean size), and too low in 16. On the same structures the error was 0.30 eV (55%) in rev-vdW-DF2, 0.28 eV (51%) in RPBE. These checks, and any counts of repeated searches, are from calculations in our DFT code, another code. On our DFT code's structures for 81 cases, VASP's barriers and energies differed from that code's by a mean 0.016 eV in r²SCAN+rVV10 (1.4% of their mean size), by 0.009 eV or less in HSE06-D3(BJ) and RPBE (under 1%), and by 0.031 eV in rev-vdW-DF2 (3%). In the 38 quickest of 64 cases that were repeated whole, r²SCAN+rVV10's values differed by a median 0.013 eV (1%). But three of those searches ended with another path or site, and had values up to fourfold, or 1.5 eV, apart. RPBE has no dispersion term, so can put a state that dispersion binds, as it does a large adsorbed molecule, far too high. The methods' agreement is therefore also counted without it. A value “on a cluster” is a hybrid's on the slab, corrected to the named method on a cluster that is cut from it, and so isn't independent of that hybrid's."}], "members": [{"member": "HCOOH", "note": "Only a part of the step has a saddle."}, {"member": "H₂O", "r²SCAN+rVV10": 0.9, "CCSD(T) on a cluster": 1.06, "HSE06-D3(BJ)": 0.99, "rev-vdW-DF2": 0.8, "RPBE": 1.05, "ωB97M-V on a cluster": 0.98}, {"member": "H₂O₂", "note": "Its own record lists a doubt.", "r²SCAN+rVV10": 0.88, "CCSD(T) on a cluster": 1.07, "HSE06-D3(BJ)": 0.98, "rev-vdW-DF2": 0.76, "RPBE": 1.01, "ωB97M-V on a cluster": 0.99}, {"member": "MeOH", "r²SCAN+rVV10": 0.97, "CCSD(T) on a cluster": 1.13, "HSE06-D3(BJ)": 1.06, "rev-vdW-DF2": 0.87, "RPBE": 1.23, "ωB97M-V on a cluster": 1.07}, {"member": "N₂H₄", "r²SCAN+rVV10": 1.26, "CCSD(T) on a cluster": 1.5, "HSE06-D3(BJ)": 1.29, "rev-vdW-DF2": 1.17, "RPBE": 1.56, "ωB97M-V on a cluster": 1.46}, {"member": "aniline", "r²SCAN+rVV10": 1.42, "HSE06-D3(BJ)": 1.45, "rev-vdW-DF2": 1.3, "RPBE": 1.59, "ωB97M-V on a cluster": 1.56}], "agreement": {"margin": 0.03, "all methods but CCSD(T) on a cluster and RPBE and ωB97M-V on a cluster": {"on_each_member's_sign": {"agree": 5, "disagree": 0}, "on_each_pair's_order": {"agree": 9, "disagree": 0, "too_close_to_tell": 1}}, "all methods": {"on_each_member's_sign": {"agree": 5, "disagree": 0}, "on_each_pair's_order": {"agree": 8, "disagree": 0, "too_close_to_tell": 2}}, "HSE06-D3(BJ) against r²SCAN+rVV10": {"on_each_member's_sign": {"agree": 5, "disagree": 0}, "on_each_pair's_order": {"agree": 9, "disagree": 0, "too_close_to_tell": 1}, "mean_difference": 0.068, "mean_absolute_difference_as_percent_of_the_mean_size": 6.3, "mean_absolute_difference_in_changes_between_members_as_percent_of_their_mean_size": 13.9}, "rev-vdW-DF2 against r²SCAN+rVV10": {"on_each_member's_sign": {"agree": 5, "disagree": 0}, "on_each_pair's_order": {"agree": 9, "disagree": 0, "too_close_to_tell": 1}, "mean_difference": -0.106, "mean_absolute_difference_as_percent_of_the_mean_size": 9.8, "mean_absolute_difference_in_changes_between_members_as_percent_of_their_mean_size": 5.6}, "RPBE against r²SCAN+rVV10": {"on_each_member's_sign": {"agree": 5, "disagree": 0}, "on_each_pair's_order": {"agree": 8, "disagree": 0, "too_close_to_tell": 2}, "mean_difference": 0.202, "mean_absolute_difference_as_percent_of_the_mean_size": 18.6, "mean_absolute_difference_in_changes_between_members_as_percent_of_their_mean_size": 31.3}, "ωB97M-V on a cluster against r²SCAN+rVV10": {"on_each_member's_sign": {"agree": 5, "disagree": 0}, "on_each_pair's_order": {"agree": 9, "disagree": 0, "too_close_to_tell": 1}, "mean_difference": 0.126, "mean_absolute_difference_as_percent_of_the_mean_size": 11.6, "mean_absolute_difference_in_changes_between_members_as_percent_of_their_mean_size": 19.4}, "CCSD(T) on a cluster against r²SCAN+rVV10": {"on_each_member's_sign": {"agree": 4, "disagree": 0}, "on_each_pair's_order": {"agree": 5, "disagree": 0, "too_close_to_tell": 1}, "mean_difference": 0.188, "mean_absolute_difference_as_percent_of_the_mean_size": 18.7, "mean_absolute_difference_in_changes_between_members_as_percent_of_their_mean_size": 22.3}}}, {"quantity": "the largest rise on the whole way from the reactants to the products, any desorption included, in eV", "methods_and_checks": [{"for": ["HCOOH"], "about": "Plane-wave PAW DFT on slabs in VASP 6.6.1, with no zero-point terms. A learned potential proposed the structures, r²SCAN+rVV10 converged them, and any other method is a single point on those. This sort of step hasn't been checked against measurements. Where 17 of our saddles' energies from the gas were set against experiments, mostly for small molecules on silicon and metals, r²SCAN+rVV10 was off by 0.38 eV on average (70% of their mean size), and too low in 16. On the same structures the error was 0.30 eV (55%) in rev-vdW-DF2, 0.28 eV (51%) in RPBE. These checks, and any counts of repeated searches, are from calculations in our DFT code, another code. On our DFT code's structures for 81 cases, VASP's barriers and energies differed from that code's by a mean 0.016 eV in r²SCAN+rVV10 (1.4% of their mean size), by 0.009 eV or less in HSE06-D3(BJ) and RPBE (under 1%), and by 0.031 eV in rev-vdW-DF2 (3%). In the 38 quickest of 64 cases that were repeated whole, r²SCAN+rVV10's values differed by a median 0.013 eV (1%). But three of those searches ended with another path or site, and had values up to fourfold, or 1.5 eV, apart. RPBE has no dispersion term, so can put a state that dispersion binds, as it does a large adsorbed molecule, far too high. The methods' agreement is therefore also counted without it."}, {"for": ["H₂O", "H₂O₂", "MeOH", "N₂H₄", "aniline"], "about": "Plane-wave PAW DFT on slabs in VASP 6.6.1, with no zero-point terms. A learned potential proposed the structures, r²SCAN+rVV10 converged them, and any other method is a single point on those. This sort of step hasn't been checked against measurements. Where 17 of our saddles' energies from the gas were set against experiments, mostly for small molecules on silicon and metals, r²SCAN+rVV10 was off by 0.38 eV on average (70% of their mean size), and too low in 16. On the same structures the error was 0.30 eV (55%) in rev-vdW-DF2, 0.28 eV (51%) in RPBE. These checks, and any counts of repeated searches, are from calculations in our DFT code, another code. On our DFT code's structures for 81 cases, VASP's barriers and energies differed from that code's by a mean 0.016 eV in r²SCAN+rVV10 (1.4% of their mean size), by 0.009 eV or less in HSE06-D3(BJ) and RPBE (under 1%), and by 0.031 eV in rev-vdW-DF2 (3%). In the 38 quickest of 64 cases that were repeated whole, r²SCAN+rVV10's values differed by a median 0.013 eV (1%). But three of those searches ended with another path or site, and had values up to fourfold, or 1.5 eV, apart. RPBE has no dispersion term, so can put a state that dispersion binds, as it does a large adsorbed molecule, far too high. The methods' agreement is therefore also counted without it. A value “on a cluster” is a hybrid's on the slab, corrected to the named method on a cluster that is cut from it, and so isn't independent of that hybrid's."}], "members": [{"member": "HCOOH", "note": "Its own record lists a doubt.", "r²SCAN+rVV10": 0.33, "HSE06-D3(BJ)": 0.33, "rev-vdW-DF2": 0.31, "RPBE": 0.55}, {"member": "H₂O", "r²SCAN+rVV10": 0.9, "CCSD(T) on a cluster": 1.06, "HSE06-D3(BJ)": 0.99, "rev-vdW-DF2": 0.8, "RPBE": 1.05, "ωB97M-V on a cluster": 0.98}, {"member": "H₂O₂", "note": "Its own record lists a doubt.", "r²SCAN+rVV10": 0.88, "CCSD(T) on a cluster": 1.07, "HSE06-D3(BJ)": 0.98, "rev-vdW-DF2": 0.76, "RPBE": 1.01, "ωB97M-V on a cluster": 0.99}, {"member": "MeOH", "r²SCAN+rVV10": 0.97, "CCSD(T) on a cluster": 1.13, "HSE06-D3(BJ)": 1.06, "rev-vdW-DF2": 0.87, "RPBE": 1.23, "ωB97M-V on a cluster": 1.07}, {"member": "N₂H₄", "r²SCAN+rVV10": 1.26, "CCSD(T) on a cluster": 1.5, "HSE06-D3(BJ)": 1.29, "rev-vdW-DF2": 1.17, "RPBE": 1.56, "ωB97M-V on a cluster": 1.46}, {"member": "aniline", "r²SCAN+rVV10": 1.42, "HSE06-D3(BJ)": 1.45, "rev-vdW-DF2": 1.3, "RPBE": 1.7, "ωB97M-V on a cluster": 1.56}], "agreement": {"margin": 0.03, "all methods but RPBE and CCSD(T) on a cluster and ωB97M-V on a cluster": {"on_each_member's_sign": {"agree": 6, "disagree": 0}, "on_each_pair's_order": {"agree": 14, "disagree": 0, "too_close_to_tell": 1}}, "all methods": {"on_each_member's_sign": {"agree": 6, "disagree": 0}, "on_each_pair's_order": {"agree": 14, "disagree": 0, "too_close_to_tell": 1}}, "HSE06-D3(BJ) against r²SCAN+rVV10": {"on_each_member's_sign": {"agree": 6, "disagree": 0}, "on_each_pair's_order": {"agree": 14, "disagree": 0, "too_close_to_tell": 1}, "mean_difference": 0.0567, "mean_absolute_difference_as_percent_of_the_mean_size": 5.9, "mean_absolute_difference_in_changes_between_members_as_percent_of_their_mean_size": 11.1}, "rev-vdW-DF2 against r²SCAN+rVV10": {"on_each_member's_sign": {"agree": 6, "disagree": 0}, "on_each_pair's_order": {"agree": 14, "disagree": 0, "too_close_to_tell": 1}, "mean_difference": -0.0917, "mean_absolute_difference_as_percent_of_the_mean_size": 9.5, "mean_absolute_difference_in_changes_between_members_as_percent_of_their_mean_size": 8.9}, "RPBE against r²SCAN+rVV10": {"on_each_member's_sign": {"agree": 6, "disagree": 0}, "on_each_pair's_order": {"agree": 14, "disagree": 0, "too_close_to_tell": 1}, "mean_difference": 0.223, "mean_absolute_difference_as_percent_of_the_mean_size": 23.3, "mean_absolute_difference_in_changes_between_members_as_percent_of_their_mean_size": 19.2}, "ωB97M-V on a cluster against r²SCAN+rVV10": {"on_each_member's_sign": {"agree": 5, "disagree": 0}, "on_each_pair's_order": {"agree": 9, "disagree": 0, "too_close_to_tell": 1}, "mean_difference": 0.126, "mean_absolute_difference_as_percent_of_the_mean_size": 11.6, "mean_absolute_difference_in_changes_between_members_as_percent_of_their_mean_size": 19.4}, "CCSD(T) on a cluster against r²SCAN+rVV10": {"on_each_member's_sign": {"agree": 4, "disagree": 0}, "on_each_pair's_order": {"agree": 5, "disagree": 0, "too_close_to_tell": 1}, "mean_difference": 0.188, "mean_absolute_difference_as_percent_of_the_mean_size": 18.7, "mean_absolute_difference_in_changes_between_members_as_percent_of_their_mean_size": 22.3}}}, {"quantity": "the saddle's energy from the gas, in eV", "methods_and_checks": [{"for": ["HCOOH"], "about": "Plane-wave PAW DFT on slabs in VASP 6.6.1, with no zero-point terms. A learned potential proposed the structures, r²SCAN+rVV10 converged them, and any other method is a single point on those. This sort of step hasn't been checked against measurements. Where 17 of our saddles' energies from the gas were set against experiments, mostly for small molecules on silicon and metals, r²SCAN+rVV10 was off by 0.38 eV on average (70% of their mean size), and too low in 16. On the same structures the error was 0.30 eV (55%) in rev-vdW-DF2, 0.28 eV (51%) in RPBE. These checks, and any counts of repeated searches, are from calculations in our DFT code, another code. On our DFT code's structures for 81 cases, VASP's barriers and energies differed from that code's by a mean 0.016 eV in r²SCAN+rVV10 (1.4% of their mean size), by 0.009 eV or less in HSE06-D3(BJ) and RPBE (under 1%), and by 0.031 eV in rev-vdW-DF2 (3%). In the 38 quickest of 64 cases that were repeated whole, r²SCAN+rVV10's values differed by a median 0.013 eV (1%). But three of those searches ended with another path or site, and had values up to fourfold, or 1.5 eV, apart. RPBE has no dispersion term, so can put a state that dispersion binds, as it does a large adsorbed molecule, far too high. The methods' agreement is therefore also counted without it."}, {"for": ["H₂O", "H₂O₂", "MeOH", "N₂H₄", "aniline"], "about": "Plane-wave PAW DFT on slabs in VASP 6.6.1, with no zero-point terms. A learned potential proposed the structures, r²SCAN+rVV10 converged them, and any other method is a single point on those. This sort of step hasn't been checked against measurements. Where 17 of our saddles' energies from the gas were set against experiments, mostly for small molecules on silicon and metals, r²SCAN+rVV10 was off by 0.38 eV on average (70% of their mean size), and too low in 16. On the same structures the error was 0.30 eV (55%) in rev-vdW-DF2, 0.28 eV (51%) in RPBE. These checks, and any counts of repeated searches, are from calculations in our DFT code, another code. On our DFT code's structures for 81 cases, VASP's barriers and energies differed from that code's by a mean 0.016 eV in r²SCAN+rVV10 (1.4% of their mean size), by 0.009 eV or less in HSE06-D3(BJ) and RPBE (under 1%), and by 0.031 eV in rev-vdW-DF2 (3%). In the 38 quickest of 64 cases that were repeated whole, r²SCAN+rVV10's values differed by a median 0.013 eV (1%). But three of those searches ended with another path or site, and had values up to fourfold, or 1.5 eV, apart. RPBE has no dispersion term, so can put a state that dispersion binds, as it does a large adsorbed molecule, far too high. The methods' agreement is therefore also counted without it. A value “on a cluster” is a hybrid's on the slab, corrected to the named method on a cluster that is cut from it, and so isn't independent of that hybrid's."}], "members": [{"member": "HCOOH", "note": "Only a part of the step has a saddle."}, {"member": "H₂O", "r²SCAN+rVV10": 0.35, "CCSD(T) on a cluster": 0.59, "HSE06-D3(BJ)": 0.47, "rev-vdW-DF2": 0.28, "RPBE": 0.85, "ωB97M-V on a cluster": 0.5}, {"member": "H₂O₂", "note": "Its own record lists a doubt.", "r²SCAN+rVV10": 0.21, "CCSD(T) on a cluster": 0.48, "HSE06-D3(BJ)": 0.37, "rev-vdW-DF2": 0.13, "RPBE": 0.85, "ωB97M-V on a cluster": 0.41}, {"member": "MeOH", "r²SCAN+rVV10": 0.37, "CCSD(T) on a cluster": 0.58, "HSE06-D3(BJ)": 0.47, "rev-vdW-DF2": 0.27, "RPBE": 1.05, "ωB97M-V on a cluster": 0.51}, {"member": "N₂H₄", "r²SCAN+rVV10": 0.75, "CCSD(T) on a cluster": 1.01, "HSE06-D3(BJ)": 0.79, "rev-vdW-DF2": 0.68, "RPBE": 1.5, "ωB97M-V on a cluster": 0.97}, {"member": "aniline", "r²SCAN+rVV10": 0.79, "HSE06-D3(BJ)": 0.76, "rev-vdW-DF2": 0.69, "RPBE": 1.7, "ωB97M-V on a cluster": 0.92}], "agreement": {"margin": 0.03, "all methods but CCSD(T) on a cluster and RPBE and ωB97M-V on a cluster": {"on_each_member's_sign": {"agree": 5, "disagree": 0}, "on_each_pair's_order": {"agree": 8, "disagree": 0, "too_close_to_tell": 2}}, "all methods": {"on_each_member's_sign": {"agree": 5, "disagree": 0}, "on_each_pair's_order": {"agree": 7, "disagree": 1, "too_close_to_tell": 2}}, "HSE06-D3(BJ) against r²SCAN+rVV10": {"on_each_member's_sign": {"agree": 5, "disagree": 0}, "on_each_pair's_order": {"agree": 8, "disagree": 0, "too_close_to_tell": 2}, "mean_difference": 0.078, "mean_absolute_difference_as_percent_of_the_mean_size": 18.2, "mean_absolute_difference_in_changes_between_members_as_percent_of_their_mean_size": 29.5}, "rev-vdW-DF2 against r²SCAN+rVV10": {"on_each_member's_sign": {"agree": 5, "disagree": 0}, "on_each_pair's_order": {"agree": 8, "disagree": 0, "too_close_to_tell": 2}, "mean_difference": -0.084, "mean_absolute_difference_as_percent_of_the_mean_size": 17.0, "mean_absolute_difference_in_changes_between_members_as_percent_of_their_mean_size": 5.8}, "RPBE against r²SCAN+rVV10": {"on_each_member's_sign": {"agree": 5, "disagree": 0}, "on_each_pair's_order": {"agree": 8, "disagree": 0, "too_close_to_tell": 2}, "mean_difference": 0.696, "mean_absolute_difference_as_percent_of_the_mean_size": 140.9, "mean_absolute_difference_in_changes_between_members_as_percent_of_their_mean_size": 59.6}, "ωB97M-V on a cluster against r²SCAN+rVV10": {"on_each_member's_sign": {"agree": 5, "disagree": 0}, "on_each_pair's_order": {"agree": 8, "disagree": 1, "too_close_to_tell": 1}, "mean_difference": 0.168, "mean_absolute_difference_as_percent_of_the_mean_size": 34.0, "mean_absolute_difference_in_changes_between_members_as_percent_of_their_mean_size": 15.4}, "CCSD(T) on a cluster against r²SCAN+rVV10": {"on_each_member's_sign": {"agree": 4, "disagree": 0}, "on_each_pair's_order": {"agree": 5, "disagree": 0, "too_close_to_tell": 1}, "mean_difference": 0.245, "mean_absolute_difference_as_percent_of_the_mean_size": 58.3, "mean_absolute_difference_in_changes_between_members_as_percent_of_their_mean_size": 12.2}}}, {"quantity": "the adsorption energy, in eV", "methods_and_checks": [{"for": ["HCOOH"], "about": "Plane-wave PAW DFT on slabs in VASP 6.6.1, with no zero-point terms. A learned potential proposed the structures, r²SCAN+rVV10 converged them, and any other method is a single point on those. This sort of step hasn't been checked against measurements. Where 17 of our saddles' energies from the gas were set against experiments, mostly for small molecules on silicon and metals, r²SCAN+rVV10 was off by 0.38 eV on average (70% of their mean size), and too low in 16. On the same structures the error was 0.30 eV (55%) in rev-vdW-DF2, 0.28 eV (51%) in RPBE. These checks, and any counts of repeated searches, are from calculations in our DFT code, another code. On our DFT code's structures for 81 cases, VASP's barriers and energies differed from that code's by a mean 0.016 eV in r²SCAN+rVV10 (1.4% of their mean size), by 0.009 eV or less in HSE06-D3(BJ) and RPBE (under 1%), and by 0.031 eV in rev-vdW-DF2 (3%). In the 38 quickest of 64 cases that were repeated whole, r²SCAN+rVV10's values differed by a median 0.013 eV (1%). But three of those searches ended with another path or site, and had values up to fourfold, or 1.5 eV, apart. RPBE has no dispersion term, so can put a state that dispersion binds, as it does a large adsorbed molecule, far too high. The methods' agreement is therefore also counted without it."}, {"for": ["H₂O", "H₂O₂", "MeOH", "N₂H₄", "aniline"], "about": "Plane-wave PAW DFT on slabs in VASP 6.6.1, with no zero-point terms. A learned potential proposed the structures, r²SCAN+rVV10 converged them, and any other method is a single point on those. This sort of step hasn't been checked against measurements. Where 17 of our saddles' energies from the gas were set against experiments, mostly for small molecules on silicon and metals, r²SCAN+rVV10 was off by 0.38 eV on average (70% of their mean size), and too low in 16. On the same structures the error was 0.30 eV (55%) in rev-vdW-DF2, 0.28 eV (51%) in RPBE. These checks, and any counts of repeated searches, are from calculations in our DFT code, another code. On our DFT code's structures for 81 cases, VASP's barriers and energies differed from that code's by a mean 0.016 eV in r²SCAN+rVV10 (1.4% of their mean size), by 0.009 eV or less in HSE06-D3(BJ) and RPBE (under 1%), and by 0.031 eV in rev-vdW-DF2 (3%). In the 38 quickest of 64 cases that were repeated whole, r²SCAN+rVV10's values differed by a median 0.013 eV (1%). But three of those searches ended with another path or site, and had values up to fourfold, or 1.5 eV, apart. RPBE has no dispersion term, so can put a state that dispersion binds, as it does a large adsorbed molecule, far too high. The methods' agreement is therefore also counted without it. A value “on a cluster” is a hybrid's on the slab, corrected to the named method on a cluster that is cut from it, and so isn't independent of that hybrid's."}], "members": [{"member": "HCOOH", "note": "Its own record lists a doubt.", "r²SCAN+rVV10": -0.7, "HSE06-D3(BJ)": -0.68, "rev-vdW-DF2": -0.68, "RPBE": -0.23}, {"member": "H₂O", "r²SCAN+rVV10": -0.55, "CCSD(T) on a cluster": -0.48, "HSE06-D3(BJ)": -0.52, "rev-vdW-DF2": -0.52, "RPBE": -0.2, "ωB97M-V on a cluster": -0.49}, {"member": "H₂O₂", "note": "Its own record lists a doubt.", "r²SCAN+rVV10": -0.67, "CCSD(T) on a cluster": -0.59, "HSE06-D3(BJ)": -0.61, "rev-vdW-DF2": -0.63, "RPBE": -0.16, "ωB97M-V on a cluster": -0.58}, {"member": "MeOH", "r²SCAN+rVV10": -0.61, "CCSD(T) on a cluster": -0.56, "HSE06-D3(BJ)": -0.59, "rev-vdW-DF2": -0.6, "RPBE": -0.17, "ωB97M-V on a cluster": -0.56}, {"member": "N₂H₄", "r²SCAN+rVV10": -0.52, "CCSD(T) on a cluster": -0.49, "HSE06-D3(BJ)": -0.49, "rev-vdW-DF2": -0.48, "RPBE": -0.06, "ωB97M-V on a cluster": -0.49}, {"member": "aniline", "r²SCAN+rVV10": -0.63, "HSE06-D3(BJ)": -0.69, "rev-vdW-DF2": -0.61, "RPBE": 0.11, "ωB97M-V on a cluster": -0.64}], "agreement": {"margin": 0.03, "all methods but RPBE and CCSD(T) on a cluster and ωB97M-V on a cluster": {"on_each_member's_sign": {"agree": 6, "disagree": 0}, "on_each_pair's_order": {"agree": 9, "disagree": 1, "too_close_to_tell": 5}}, "all methods": {"on_each_member's_sign": {"agree": 5, "disagree": 1}, "on_each_pair's_order": {"agree": 4, "disagree": 5, "too_close_to_tell": 6}}, "HSE06-D3(BJ) against r²SCAN+rVV10": {"on_each_member's_sign": {"agree": 6, "disagree": 0}, "on_each_pair's_order": {"agree": 9, "disagree": 1, "too_close_to_tell": 5}, "mean_difference": 0.0167, "mean_absolute_difference_as_percent_of_the_mean_size": 6.0, "mean_absolute_difference_in_changes_between_members_as_percent_of_their_mean_size": 50.0}, "rev-vdW-DF2 against r²SCAN+rVV10": {"on_each_member's_sign": {"agree": 6, "disagree": 0}, "on_each_pair's_order": {"agree": 10, "disagree": 0, "too_close_to_tell": 5}, "mean_difference": 0.0267, "mean_absolute_difference_as_percent_of_the_mean_size": 4.3, "mean_absolute_difference_in_changes_between_members_as_percent_of_their_mean_size": 17.2}, "RPBE against r²SCAN+rVV10": {"on_each_member's_sign": {"agree": 5, "disagree": 1}, "on_each_pair's_order": {"agree": 6, "disagree": 3, "too_close_to_tell": 6}, "mean_difference": 0.495, "mean_absolute_difference_as_percent_of_the_mean_size": 80.7, "mean_absolute_difference_in_changes_between_members_as_percent_of_their_mean_size": 169.5}, "ωB97M-V on a cluster against r²SCAN+rVV10": {"on_each_member's_sign": {"agree": 5, "disagree": 0}, "on_each_pair's_order": {"agree": 6, "disagree": 1, "too_close_to_tell": 3}, "mean_difference": 0.044, "mean_absolute_difference_as_percent_of_the_mean_size": 8.1, "mean_absolute_difference_in_changes_between_members_as_percent_of_their_mean_size": 60.5}, "CCSD(T) on a cluster against r²SCAN+rVV10": {"on_each_member's_sign": {"agree": 4, "disagree": 0}, "on_each_pair's_order": {"agree": 4, "disagree": 0, "too_close_to_tell": 2}, "mean_difference": 0.0575, "mean_absolute_difference_as_percent_of_the_mean_size": 9.8, "mean_absolute_difference_in_changes_between_members_as_percent_of_their_mean_size": 33.3}}}, {"quantity": "the reaction energy, in eV", "methods_and_checks": [{"for": ["HCOOH"], "about": "Plane-wave PAW DFT on slabs in VASP 6.6.1, with no zero-point terms. A learned potential proposed the structures, r²SCAN+rVV10 converged them, and any other method is a single point on those. This sort of step hasn't been checked against measurements. Where 17 of our saddles' energies from the gas were set against experiments, mostly for small molecules on silicon and metals, r²SCAN+rVV10 was off by 0.38 eV on average (70% of their mean size), and too low in 16. On the same structures the error was 0.30 eV (55%) in rev-vdW-DF2, 0.28 eV (51%) in RPBE. These checks, and any counts of repeated searches, are from calculations in our DFT code, another code. On our DFT code's structures for 81 cases, VASP's barriers and energies differed from that code's by a mean 0.016 eV in r²SCAN+rVV10 (1.4% of their mean size), by 0.009 eV or less in HSE06-D3(BJ) and RPBE (under 1%), and by 0.031 eV in rev-vdW-DF2 (3%). In the 38 quickest of 64 cases that were repeated whole, r²SCAN+rVV10's values differed by a median 0.013 eV (1%). But three of those searches ended with another path or site, and had values up to fourfold, or 1.5 eV, apart. RPBE has no dispersion term, so can put a state that dispersion binds, as it does a large adsorbed molecule, far too high. The methods' agreement is therefore also counted without it."}, {"for": ["H₂O", "H₂O₂", "MeOH", "N₂H₄", "aniline"], "about": "Plane-wave PAW DFT on slabs in VASP 6.6.1, with no zero-point terms. A learned potential proposed the structures, r²SCAN+rVV10 converged them, and any other method is a single point on those. This sort of step hasn't been checked against measurements. Where 17 of our saddles' energies from the gas were set against experiments, mostly for small molecules on silicon and metals, r²SCAN+rVV10 was off by 0.38 eV on average (70% of their mean size), and too low in 16. On the same structures the error was 0.30 eV (55%) in rev-vdW-DF2, 0.28 eV (51%) in RPBE. These checks, and any counts of repeated searches, are from calculations in our DFT code, another code. On our DFT code's structures for 81 cases, VASP's barriers and energies differed from that code's by a mean 0.016 eV in r²SCAN+rVV10 (1.4% of their mean size), by 0.009 eV or less in HSE06-D3(BJ) and RPBE (under 1%), and by 0.031 eV in rev-vdW-DF2 (3%). In the 38 quickest of 64 cases that were repeated whole, r²SCAN+rVV10's values differed by a median 0.013 eV (1%). But three of those searches ended with another path or site, and had values up to fourfold, or 1.5 eV, apart. RPBE has no dispersion term, so can put a state that dispersion binds, as it does a large adsorbed molecule, far too high. The methods' agreement is therefore also counted without it. A value “on a cluster” is a hybrid's on the slab, corrected to the named method on a cluster that is cut from it, and so isn't independent of that hybrid's."}], "members": [{"member": "HCOOH", "note": "Its own record lists a doubt.", "r²SCAN+rVV10": -0.52, "HSE06-D3(BJ)": -0.46, "rev-vdW-DF2": -0.49, "RPBE": -0.27}, {"member": "H₂O", "r²SCAN+rVV10": -0.44, "CCSD(T) on a cluster": -0.4, "HSE06-D3(BJ)": -0.37, "rev-vdW-DF2": -0.41, "RPBE": -0.45, "ωB97M-V on a cluster": -0.41}, {"member": "H₂O₂", "note": "Its own record lists a doubt.", "r²SCAN+rVV10": -0.64, "HSE06-D3(BJ)": -0.52, "rev-vdW-DF2": -0.64, "RPBE": -0.5}, {"member": "MeOH", "r²SCAN+rVV10": -0.59, "HSE06-D3(BJ)": -0.54, "rev-vdW-DF2": -0.57, "RPBE": -0.33}, {"member": "N₂H₄", "r²SCAN+rVV10": -0.17, "CCSD(T) on a cluster": -0.16, "HSE06-D3(BJ)": -0.16, "rev-vdW-DF2": -0.18, "RPBE": 0.0, "ωB97M-V on a cluster": -0.15}, {"member": "aniline", "r²SCAN+rVV10": -0.32, "HSE06-D3(BJ)": -0.4, "rev-vdW-DF2": -0.32, "RPBE": 0.16}], "agreement": {"margin": 0.03, "all methods but RPBE and CCSD(T) on a cluster and ωB97M-V on a cluster": {"on_each_member's_sign": {"agree": 6, "disagree": 0}, "on_each_pair's_order": {"agree": 13, "disagree": 0, "too_close_to_tell": 2}}, "all methods": {"on_each_member's_sign": {"agree": 4, "disagree": 1, "too_close_to_tell": 1}, "on_each_pair's_order": {"agree": 10, "disagree": 3, "too_close_to_tell": 2}}, "HSE06-D3(BJ) against r²SCAN+rVV10": {"on_each_member's_sign": {"agree": 6, "disagree": 0}, "on_each_pair's_order": {"agree": 13, "disagree": 0, "too_close_to_tell": 2}, "mean_difference": 0.0383, "mean_absolute_difference_as_percent_of_the_mean_size": 14.6, "mean_absolute_difference_in_changes_between_members_as_percent_of_their_mean_size": 36.7}, "rev-vdW-DF2 against r²SCAN+rVV10": {"on_each_member's_sign": {"agree": 6, "disagree": 0}, "on_each_pair's_order": {"agree": 15, "disagree": 0}, "mean_difference": 0.0117, "mean_absolute_difference_as_percent_of_the_mean_size": 3.4, "mean_absolute_difference_in_changes_between_members_as_percent_of_their_mean_size": 9.6}, "RPBE against r²SCAN+rVV10": {"on_each_member's_sign": {"agree": 4, "disagree": 1, "too_close_to_tell": 1}, "on_each_pair's_order": {"agree": 12, "disagree": 3}, "mean_difference": 0.215, "mean_absolute_difference_as_percent_of_the_mean_size": 48.9, "mean_absolute_difference_in_changes_between_members_as_percent_of_their_mean_size": 89.2}, "CCSD(T) on a cluster against r²SCAN+rVV10": {"on_each_member's_sign": {"agree": 2, "disagree": 0}, "on_each_pair's_order": {"agree": 1, "disagree": 0}, "mean_difference": 0.025, "mean_absolute_difference_as_percent_of_the_mean_size": 8.2, "mean_absolute_difference_in_changes_between_members_as_percent_of_their_mean_size": 11.1}, "ωB97M-V on a cluster against r²SCAN+rVV10": {"on_each_member's_sign": {"agree": 2, "disagree": 0}, "on_each_pair's_order": {"agree": 1, "disagree": 0}, "mean_difference": 0.025, "mean_absolute_difference_as_percent_of_the_mean_size": 8.2, "mean_absolute_difference_in_changes_between_members_as_percent_of_their_mean_size": 3.7}}}]}